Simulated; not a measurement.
{"formula": "CsVMo2O8", "space_group": "P-3m1", "property": "Bader charges", "method": {"name": "r²SCAN+U (U = 1 eV on V and 2.7 eV on Mo), with Bader's analysis of the density", "program": "our DFT code", "known_error": "In our tests on over 100 crystals, our DFT code's and VASP's mean charges of an element differed by 0.01 e in the median, and by about 0.3 e at most, in perchlorates, where our DFT code's match a calculation with all the electrons."}, "notes": ["Sites are numbered by element in the order of the structure's list, and are given only where an element's atoms differ by 0.05 e or more.", "A Bader charge is not an oxidation state: in a salt it's usually smaller, and in an alloy it also counts how the atoms share the space.", "Our own script averages the atoms' charges, and gives any maximum of the density on a bond between two like atoms of a non-metal or metalloid to those atoms.", "The remaining notes are on the crystal's structure and ground state.", "In our tests on oxides, the gap in r²SCAN with a U missed measured ones by 0.5 eV on average, and was about as often too wide as too narrow.", "r²SCAN+U can choose the wrong magnetic order, or give one to a crystal that really has none."], "structure": {"cell": {"a": 5.716, "c": 8.041}, "sites": [["Cs", "1a", 0, 0, 0], ["V", "1b", 0, 0, 0.5], ["Mo", "2d", "1/3", "2/3", 0.2863], ["O", "2d", "1/3", "2/3", 0.072], ["O", "6i", 0.1625, 0.8375, 0.3554]], "relaxed_in": "r²SCAN+U (U = 1 eV on V and 2.7 eV on Mo)", "starting_structure": "a measured one from the Crystallography Open Database"}, "values": {"mean_charges_e": {"Cs": 0.91, "V": 2.1, "Mo": 2.76, "O": -1.07}, "charges_of_unlike_sites_e": {"O1": -0.97, "O2": -1.1}, "mean_basin_volumes_Å3": {"Cs": 35.5, "V": 7.8, "Mo": 11.6, "O": 18.0}}, "ground_state": {"method": "r²SCAN+U", "program": "our DFT code", "energy_above_hull_meV_per_atom": 5, "magnetic_order": "antiferromagnetic"}, "notes_on_the_results": {"notes": ["The basins leave out 7% of the cell, where the density is under 0.001 electrons per bohr³."]}, "run_times": {"this_property": ["Our DFT code, r²SCAN+U single point with Bader charges (24 atoms, 96 k-points, spin-polarised): 45 s on 16 vCPUs (AMD EPYC)."]}}